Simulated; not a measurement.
{"formula": "BaSiN2", "space_group": "Cmce", "property": "spin–orbit splittings at the band edges", "method": {"name": "r²SCAN with spin–orbit coupling", "program": "dft", "known_error": "In our tests on 11 semiconductors with no atom heavier than tellurium, r²SCAN's split-off energies were typically 5% under the measured ones (in Carrier and Wei, arXiv:cond-mat/0403409), while its gaps are usually too narrow, and its spin splittings have had only one test against measurement (Sakano et al., arXiv:1205.3005)."}, "notes": ["The bands, and so the gap, were made self-consistent with spin–orbit coupling, with no atom moved.", "The crystal has an inversion, which with time reversal keeps every level twofold, so no band's spins are split.", "Coordinates of k are in the reciprocal axes of the conventional cell.", "The remaining notes are on the crystal's structure and ground state.", "The gap in r²SCAN is typically 20 to 30% too narrow, by our tests."], "values": {"r²SCAN_gap_without_the_coupling_eV": 3.42, "r²SCAN_gap_with_the_coupling_eV": 3.42, "valence_top_at": "zone-boundary point k = (0, 1, 0)", "conduction_bottom_at": "near k = (0.2, 0.49, 0)", "valence_spin_splitting_meV": 0, "valence_spin_splitting_coefficient_α_eV_Å": 0, "conduction_spin_splitting_meV": 0, "conduction_spin_splitting_coefficient_α_eV_Å": 0}, "measured": ["Measured: band gap 4.1 eV (powder, diffuse reflectance).", "Measured: optical gap 4.1 eV (roughly, at an unstated temperature)."], "structure": {"cell": {"a": 5.612, "b": 11.444, "c": 7.595}, "sites": [["Ba", "8f", 0, 0.1638, 0.0638], ["Si", "8f", 0, 0.0487, 0.6402], ["N", "8e", 0.25, 0.4044, 0.25], ["N", "8f", 0, 0.1012, 0.4201]], "relaxed_in": "r²SCAN", "starting_structure": "a measured one from the Crystallography Open Database"}, "ground_state": {"method": "r²SCAN", "program": "dft", "energy_above_hull_meV_per_atom": 0, "magnetic_order": "none"}, "notes_on_the_results": {"notes": ["Without the coupling, neither edge is a threefold level that lies clear of the other bands, so no split-off energy is given."]}, "run_times": {"this_property": ["r²SCAN+SOC single point with band energies (16 atoms, 45 k-points, with a search for the band edges): 2.1 min on 16 vCPUs (AMD EPYC)."]}}